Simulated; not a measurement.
{"formula": "SrCr2O4", "space_group": "Pmmn", "property": "band gap and magnetic moments under pressure", "method": {"name": "r²SCAN+U (U = 1 eV on Cr), from cells of slightly less and more volume with the shape and atoms relaxed, at 0 K", "program": "dft", "known_error": "In our tests of r²SCAN on nine mostly stiff crystals without moments, the gap's dE/d ln V was on average 1.0 eV from the measured one and its dE/dP 7 meV per GPa, though a soft crystal's error per GPa can be many times that, and those tests say nothing of a magnet's slopes."}, "notes": ["The remaining notes are on the crystal's structure and ground state.", "In our tests on oxides, the gap in r²SCAN with a U missed measured ones by 0.5 eV on average, and was about as often too wide as too narrow.", "r²SCAN+U can choose the wrong magnetic order, or give one to a crystal that really has none."], "caution": "The crystal's structure or ground state is in some doubt; see the notes after the results.", "structure": {"origin_choice": 2, "cell": {"a": 5.88, "b": 11.648, "c": 5.133}, "sites": [["Sr", "2a", 0.25, 0.25, 0.1387], ["Sr", "2b", 0.25, 0.75, 0.4557], ["Cr", "4c", 0, 0, 0], ["Cr", "4e", 0.25, 0.0068, 0.5036], ["O", "4e", 0.25, 0.0915, 0.8346], ["O", "4e", 0.25, 0.5849, 0.1731], ["O", "8g", 0.003, 0.594, 0.6662]], "relaxed_in": "r²SCAN+U (U = 1 eV on Cr)", "starting_structure": "a measured one from the Crystallography Open Database"}, "values": {"gap_slope_with_pressure_meV_per_GPa": 8.3, "gap_slope_with_log_volume_eV": -1.12, "least_direct_gap_slope_with_log_volume_eV": -1.4, "log_moment_slope_with_log_volume": 0.2, "hydrostatic_bulk_modulus_GPa": 134}, "ground_state": {"method": "r²SCAN+U", "program": "dft", "energy_above_hull_meV_per_atom": 0, "band_gap_eV": 3.2, "magnetic_order": "antiferromagnetic"}, "notes_on_the_results": {"notes": ["With 2% less and more volume (steps of 0.02 in ln V), and the shape and atoms relaxed, in the same magnetic order, the pressure changes by +2.80 and −2.58 GPa, which is a bulk modulus of 134 GPa. Each 1% of volume changes a by 0.36%, b by 0.34% and c by 0.30%.", "The r²SCAN+U gap changes by +22 meV when squeezed and by −23 meV when stretched, so dE/d ln V is −1.12 eV and dE/dP is 8.3 meV per GPa.", "The least direct gap changes by +28 meV when squeezed and by −28 meV when stretched, so its dE/d ln V is −1.40 eV and its dE/dP is 10.4 meV per GPa.", "The integral of the spin density's size, which is 0.87 μB per atom, changes by −0.40% when squeezed and by +0.39% when stretched, so d ln m/d ln V is 0.20.", "The remaining notes are on the crystal's structure and ground state.", "In its magnetic order, a distortion shifts atoms by up to 0.04 Å, which is averaged out in the structure that is given."]}, "run_times": {"this_property": ["r²SCAN+U relaxation in a fixed cell, 6 runs (28 atoms, 120 k-points, spin-polarised): from 89 s (2 steps) to 2.6 min (4 steps) on 16 vCPUs (AMD EPYC), summing to 12 min.", "r²SCAN+U single point with band energies, 3 runs (28 atoms, 120 k-points, spin-polarised): from 67 s (bands at 32 k-points) to 2.5 min (bands at 50 k-points) on 16 vCPUs, summing to 4.8 min.", "Together these used 4.6 vCPU-hours."]}}